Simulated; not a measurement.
{"formula": "Mn3CrO6", "space_group": "R-3", "property": "surface energy and band edges", "of": {"face": "(1 0 -1 1)", "terminations": ["O, with O at 0.09 Å and Mn at 0.28 Å beneath it as cut", "O, with Mn at 0.40 Å beneath it as cut"]}, "method": {"name": "r²SCAN+U (U = 1.7 eV on Mn and 1 eV on Cr) on a slab", "program": "dft"}, "notes": ["The cut breaks 17.2 Mn–O (1.92 to 2.32 Å) and 2.9 Cr–O (1.98 Å) bonds per nm², for the two new faces together.", "The slab's two sides differ, so its energy and stress are their means, and any pair of numbers is in the order of the terminations.", "With a U, the d or f electrons at a face may have several states, and no other was sought.", "The slab is bare and stoichiometric. A learned potential (PET-OMat) chose its cut.", "The remaining notes are on the crystal's structure and ground state.", "In our tests on oxides, the gap in r²SCAN with a U missed measured ones by 0.5 eV on average, and was about as often too wide as too narrow.", "r²SCAN+U can choose the wrong magnetic order, or give one to a crystal that really has none."], "caution": "Some of these results are doubtful; see the notes after them.", "structure": {"cell": {"a": 8.611, "c": 9.589}, "sites": [["Mn", "18f", 0.0376, 0.2796, 0.2011], ["Cr", "3a", 0, 0, 0], ["Cr", "3b", 0, 0, 0.5], ["O", "18f", 0.0028, 0.1983, 0.3929], ["O", "18f", 0.0035, 0.1804, 0.873]], "relaxed_in": "r²SCAN+U (U = 1.7 eV on Mn and 1 eV on Cr)", "starting_structure": "a calculated one from the Open Quantum Materials Database", "slab": {"atoms": 60, "thickness_A": 17.7, "surface_cell": {"a": 5.91, "b": 5.91, "gamma": 93.5}}}, "values": {"mean_surface_energy_J_per_m2": null, "ionisation_energy_eV": null, "electron_affinity_eV": null}, "ground_state": {"method": "r²SCAN+U", "program": "dft", "energy_above_hull_meV_per_atom": 67, "magnetic_order": "ferromagnetic"}, "notes_on_the_results": {"notes": ["As cut, the slab has an electric field inside, from a polar cut or from charge that passes between its sides, and it wasn't relaxed. Another termination of this face needn't have one. Such a field tilts a slab's levels, and makes its energy depend on its thickness. So its figures are unreliable, and none is given as a value.", "The remaining notes are on the crystal's structure and ground state.", "The crystal lies 67 meV per atom above another structure of this formula, one from our own calculations in space group Ia-3."], "on_the_method": {"known_error": "None applies, since it gives no value."}}, "run_times": {"this_property": ["The learned potential PET-OMat, first guess at the structure, which DFT may not use (20 atoms): 11 s on 4 vCPUs (AMD EPYC).", "The learned potential PET-OMat, screening and relaxations of candidate slabs, 5 runs: from 66 s (at most 96 atoms, 1 face) to 6.6 min (at most 200 atoms, 5 faces) on 16 vCPUs, summing to 16 min.", "r²SCAN+U single point, 22 runs (spin-polarised): from 18 s (20 atoms, 160 k-points) to 34 min (100 atoms, 70 k-points, cell with vacuum) on 16 vCPUs, summing to 2.3 h.", "r²SCAN+U single point, 2 runs (120 atoms, 50 k-points, spin-polarised, cell with vacuum): 32 to 39 min each on 32 vCPUs (Intel Xeon).", "r²SCAN+U relaxation in a fixed cell, 10 runs (spin-polarised): from 49 s (20 atoms, 195 k-points, 5 steps) to 11 min (20 atoms, 1,200 k-points, 6 steps) on 16 vCPUs, summing to 53 min.", "r²SCAN+U relaxation in a fixed cell (120 atoms, 21 k-points, spin-polarised, cell with vacuum, 7 steps): 9.5 min on 32 vCPUs (Intel Xeon).", "HSE06 single point with band energies (20 atoms, 54 k-points, bands at 4 k-points, spin-polarised): 89 s on 16 vCPUs (Intel Xeon).", "r²SCAN+U single point with band energies (20 atoms, 54 k-points, bands at 1 k-point, spin-polarised): 22 s on 4 vCPUs (Intel Xeon).", "r²SCAN+U single point with band energies, 3 runs (spin-polarised): from 8 s (20 atoms, 108 k-points, bands at 1 k-point) to 19 min (100 atoms, 20 k-points, bands at 29 k-points, cell with vacuum) on 16 vCPUs, summing to 32 min.", "HSE06 single point, with its SCF unconverged (80 atoms, 8 k-points, spin-polarised, cell with vacuum): 16 min on 32 vCPUs (AMD EPYC).", "HSE06 single point, unfinished (80 atoms, 8 k-points, spin-polarised, cell with vacuum): 5.0 h on 32 vCPUs (AMD EPYC).", "HSE06 single point, 2 runs (60 atoms, 6 k-points, spin-polarised, cell with vacuum): 63 min to 8.1 h each on 16 vCPUs (Intel Xeon).", "Together these used 422 vCPU-hours.", "These runs were for 5 cuts of its faces together."]}}